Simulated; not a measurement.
{"formula": "CaAuGe", "space_group": "Pnma", "property": "plasma frequency and Fermi velocity", "method": {"name": "r²SCAN", "program": "The DFT code and BoltzTraP2 26.3.1", "known_error": "In our tests on 28 metals, its plasma frequencies missed the measured ones by 13% in the median and were mostly too high, most of all in the magnets Fe and FeSn, at 1.7 and 2.6 times the measured."}, "notes": ["BoltzTraP2 interpolated the bands from 2500 irreducible k-points. The sums over the Fermi surface are at 300 K, without spin–orbit coupling. The plasma frequency is Drude's, unscreened. All electrons are taken to have one mean free path λ, which isn't calculated. Correlations that make electrons heavier are left out."], "caution": "The crystal's structure or ground state is in some doubt; see the notes after the results.", "structure": {"cell": {"a": 21.61, "b": 4.516, "c": 7.751}, "sites": [["Ca", "4c", 0.0008, 0.25, 0.2174], ["Ca", "4c", 0.1663, 0.25, 0.2923], ["Ca", "4c", 0.3328, 0.25, 0.2084], ["Au", "4c", 0.0942, 0.25, 0.9175], ["Au", "4c", 0.2383, 0.25, 0.9136], ["Au", "4c", 0.432, 0.25, 0.9172], ["Ge", "4c", 0.0693, 0.25, 0.5913], ["Ge", "4c", 0.2718, 0.25, 0.5836], ["Ge", "4c", 0.3962, 0.25, 0.5867]], "relaxed_in": "r²SCAN", "starting_structure": "a measured one from the Crystallography Open Database"}, "values": {"plasma_frequency_eV": 2.74, "rms_fermi_velocity_1e5_m_per_s": 4.94, "resistivity_times_mean_free_path_1e-16_ohm_m2": 36.0, "lowest_plasma_frequency_eV": 1.55, "highest_plasma_frequency_eV": 3.5, "resistivity_times_mean_free_path_along_best_axis_1e-16_ohm_m2": 21.9, "resistivity_times_mean_free_path_along_worst_axis_1e-16_ohm_m2": 96.7}, "ground_state": {"method": "r²SCAN", "program": "dft", "energy_above_hull_meV_per_atom": 0, "magnetic_order": "none"}, "notes_on_the_results": {"notes": ["The plasma frequency is 3.50 eV along b, 2.80 along c and 1.55 along a, with a root mean square of 2.74. On their own k-mesh, these sums have 0.25 states per eV and atom at the Fermi level.", "The resistivity times λ is 21.9 × 10⁻¹⁶ Ω m² along b, 36.6 along c and 96.7 along a, with a harmonic mean of 36.0.", "The remaining notes are on the crystal's structure and ground state.", "Learned potentials relaxed some other structures of this formula and put them higher, and DFT didn't calculate them, so one may still be lower."]}, "run_times": {"this_property": ["r²SCAN single point with band energies, 17 runs (36 atoms, 70 k-points): from 39 s (bands at 30 k-points) to 5.2 min (bands at 459 k-points) on 16 vCPUs (AMD EPYC), summing to 55 min.", "BoltzTraP2, band interpolation and Boltzmann transport, 6 runs (36 atoms, 14 bands): from 3 s (30 irreducible k-points) to 40 s (2,500 irreducible k-points) on 4 vCPUs (AMD EPYC), summing to 63 s.", "Together these used 15 vCPU-hours."]}}